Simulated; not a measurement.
{"formula": "CaGe7N10", "space_group": "Pc", "property": "electric field gradients and quadrupole couplings", "method": {"name": "r²SCAN", "program": "dft", "known_error": "In our tests on 74 crystals, 83 quadrupole couplings of various elements lay typically 10% from the measured ones, and within 25% four times in five, though small ones can be far off."}, "notes": ["The gradients are for atoms at rest. Vzz is the tensor's principal value of largest size. A coupling is the size of eQVzz/h, for the isotope's tabulated quadrupole moment Q (Stone, IAEA, INDC(NDS)-0833, 2021). A site's number counts its element's sites in the structure's order.", "The remaining notes are on the crystal's structure and ground state.", "The gap in r²SCAN is typically 20 to 30% too narrow, by our tests."], "caution": "Some of these results are doubtful; see the notes after them.", "values": {"sites": {"Ca": {"Vzz_1e21_V_per_m2": -4.3, "asymmetry": 0.28, "isotope": "43Ca", "quadrupole_coupling_size_MHz": 4.24, "highest_NQR_line_MHz": 0.902}, "Ge1": {"Vzz_1e21_V_per_m2": -8.25, "asymmetry": 0.6, "isotope": "73Ge", "quadrupole_coupling_size_MHz": 39.1, "highest_NQR_line_MHz": 6.32}, "Ge2": {"Vzz_1e21_V_per_m2": 3.24, "asymmetry": 0.93, "isotope": "73Ge", "quadrupole_coupling_size_MHz": 15.4, "highest_NQR_line_MHz": 2.37}, "Ge3": {"Vzz_1e21_V_per_m2": -8.85, "asymmetry": 0.92, "isotope": "73Ge", "quadrupole_coupling_size_MHz": 42.0, "highest_NQR_line_MHz": 6.48}, "Ge4": {"Vzz_1e21_V_per_m2": -4.1, "asymmetry": 0.62, "isotope": "73Ge", "quadrupole_coupling_size_MHz": 19.4, "highest_NQR_line_MHz": 3.14}, "Ge5": {"Vzz_1e21_V_per_m2": -11.7, "asymmetry": 0.58, "isotope": "73Ge", "quadrupole_coupling_size_MHz": 55.3, "highest_NQR_line_MHz": 8.96}, "Ge6": {"Vzz_1e21_V_per_m2": 3.59, "asymmetry": 0.61, "isotope": "73Ge", "quadrupole_coupling_size_MHz": 17.0, "highest_NQR_line_MHz": 2.75}, "Ge7": {"Vzz_1e21_V_per_m2": -7.85, "asymmetry": 0.64, "isotope": "73Ge", "quadrupole_coupling_size_MHz": 37.2, "highest_NQR_line_MHz": 5.98}, "N1": {"Vzz_1e21_V_per_m2": -7.0, "asymmetry": 0.21, "Vzz_axis": "along b", "isotope": "14N", "quadrupole_coupling_size_MHz": 3.46, "highest_NQR_line_MHz": 2.77}, "N2": {"Vzz_1e21_V_per_m2": 5.53, "asymmetry": 0.83, "Vzz_axis": "at 17° to its shortest bond (to Ge)", "isotope": "14N", "quadrupole_coupling_size_MHz": 2.73, "highest_NQR_line_MHz": 2.62}, "N3": {"Vzz_1e21_V_per_m2": -6.47, "asymmetry": 0.03, "Vzz_axis": "at 76° to its shortest bond (to Ge)", "isotope": "14N", "quadrupole_coupling_size_MHz": 3.2, "highest_NQR_line_MHz": 2.42}, "N4": {"Vzz_1e21_V_per_m2": -5.22, "asymmetry": 0.15, "Vzz_axis": "at 79° to its shortest bond (to Ge)", "isotope": "14N", "quadrupole_coupling_size_MHz": 2.58, "highest_NQR_line_MHz": 2.04}, "N5": {"Vzz_1e21_V_per_m2": -7.16, "asymmetry": 0.06, "Vzz_axis": "at 90° to its shortest bond (to Ge)", "isotope": "14N", "quadrupole_coupling_size_MHz": 3.54, "highest_NQR_line_MHz": 2.71}, "N6": {"Vzz_1e21_V_per_m2": -7.42, "asymmetry": 0.24, "Vzz_axis": "at 88° to its shortest bond (to Ge)", "isotope": "14N", "quadrupole_coupling_size_MHz": 3.67, "highest_NQR_line_MHz": 2.97}, "N7": {"Vzz_1e21_V_per_m2": -5.3, "asymmetry": 0.12, "Vzz_axis": "at 70° to its shortest bond (to Ge)", "isotope": "14N", "quadrupole_coupling_size_MHz": 2.62, "highest_NQR_line_MHz": 2.05}, "N8": {"Vzz_1e21_V_per_m2": -7.24, "asymmetry": 0.07, "Vzz_axis": "at 85° to its shortest bond (to Ge)", "isotope": "14N", "quadrupole_coupling_size_MHz": 3.58, "highest_NQR_line_MHz": 2.74}, "N9": {"Vzz_1e21_V_per_m2": 5.84, "asymmetry": 0.96, "Vzz_axis": "at 23° to its shortest bond (to Ge)", "isotope": "14N", "quadrupole_coupling_size_MHz": 2.89, "highest_NQR_line_MHz": 2.86}, "N10": {"Vzz_1e21_V_per_m2": -7.0, "asymmetry": 0.26, "Vzz_axis": "at 81° to its shortest bond (to Ge)", "isotope": "14N", "quadrupole_coupling_size_MHz": 3.46, "highest_NQR_line_MHz": 2.82}}}, "structure": {"cell": {"a": 7.145, "b": 7.166, "c": 10.172, "beta": 105.13}, "sites": [["Ca", "2a", -0.0035, 0.0147, -0.0012], ["Ge", "2a", 0.0508, 0.3745, 0.8215], ["Ge", "2a", 0.237, 0.3652, 0.141], ["Ge", "2a", 0.3568, 0.0271, 0.8076], ["Ge", "2a", 0.4147, 0.3696, 0.4454], ["Ge", "2a", 0.5533, 0.025, 0.1145], ["Ge", "2a", 0.6032, 0.3764, 0.7502], ["Ge", "2a", 0.7888, 0.3939, 0.0593], ["N", "2a", 0.0149, 0.3718, 0.0003], ["N", "2a", 0.1327, 0.1394, 0.8063], ["N", "2a", 0.1941, 0.4148, 0.3088], ["N", "2a", 0.3264, 0.1256, 0.1525], ["N", "2a", 0.4023, 0.4591, 0.6108], ["N", "2a", 0.4455, 0.1182, 0.4608], ["N", "2a", 0.583, 0.1252, 0.7697], ["N", "2a", 0.6141, 0.4965, 0.9094], ["N", "2a", 0.7607, 0.153, 0.1016], ["N", "2a", 0.8214, 0.4195, 0.6914]], "relaxed_in": "r²SCAN", "starting_structure": "a calculated one from the Alexandria database"}, "ground_state": {"method": "r²SCAN", "program": "dft", "energy_above_hull_meV_per_atom": 75, "magnetic_order": "none"}, "notes_on_the_results": {"notes": ["By Löwdin's projections, N5's p orbital along the axis of Vzz holds 1.73 electrons, and the two across it 1.39 each on average; N6's p orbital along the axis of Vzz holds 1.72 electrons, and the two across it 1.38 each on average; N8's p orbital along the axis of Vzz holds 1.72 electrons, and the two across it 1.38 each on average. These counts move charge from anions to cations, so they compare only between sites with like neighbours, and to about 0.03 electron. In our tests such counts followed large changes of a gradient, but not always those of about 10%.", "Where the asymmetry is near 1, Vzz's sign and axis say little."]}, "run_times": {"this_property": ["r²SCAN single point with electric field gradients (36 atoms, 90 k-points): 27 s on 16 vCPUs (AMD EPYC).", "r²SCAN single point (36 atoms, 90 k-points): 36 s on 16 vCPUs (AMD EPYC).", "Together these used 17 vCPU-minutes."]}}